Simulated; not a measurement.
{"formula": "CsCrUO6(OH)·H2O", "space_group": "P2_1/c", "property": "spin–orbit splittings at the band edges", "method": {"name": "r²SCAN with spin–orbit coupling", "program": "dft", "known_error": "In our tests on 11 semiconductors with no atom heavier than tellurium, r²SCAN's split-off energies were typically 5% under the measured ones (in Carrier and Wei, arXiv:cond-mat/0403409), while its gaps are usually too narrow, and its spin splittings have had only one test against measurement (Sakano et al., arXiv:1205.3005)."}, "notes": ["The bands, and so the gap, were made self-consistent with spin–orbit coupling, with no atom moved.", "The crystal has an inversion, which with time reversal keeps every level twofold, so no band's spins are split.", "Coordinates of k are in the reciprocal axes of the conventional cell.", "The remaining notes are on the crystal's structure and ground state.", "Where empty 5f levels set the gap, that in r²SCAN can be far narrower than a hybrid functional's, and we haven't tested it against measurement.", "With spin–orbit coupling a gap in r²SCAN is usually too narrow, so it needn't be nearer the real one than the gap without."], "caution": "The crystal's structure or ground state is in some doubt; see the notes after the results.", "structure": {"cell": {"a": 8.373, "b": 11.789, "c": 9.37, "beta": 111.95}, "sites": [["Cs", "4e", 0.0791, 0.2107, 0.4795], ["Cr", "4e", 0.3118, 0.6428, 0.4857], ["U", "4e", 0.4761, 0.5755, 0.1786], ["O", "4e", 0.0445, 0.5948, 0.7677], ["O", "4e", 0.1183, 0.6164, 0.3714], ["O", "4e", 0.2794, 0.5003, 0.1418], ["O", "4e", 0.3288, 0.1535, 0.2874], ["O", "4e", 0.3097, 0.7431, 0.0869], ["O", "4e", 0.3883, 0.5347, 0.6024], ["O", "4e", 0.4138, 0.5836, 0.9091], ["O", "4e", 0.4355, 0.6702, 0.3865], ["H", "4e", 0.0067, 0.0235, 0.7789], ["H", "4e", 0.1684, 0.582, 0.8099], ["H", "4e", 0.4328, 0.6586, 0.8754]], "relaxed_in": "r²SCAN", "starting_structure": "a measured one from the Crystallography Open Database"}, "values": {"r²SCAN_gap_without_the_coupling_eV": 2.46, "r²SCAN_gap_with_the_coupling_eV": 2.18, "valence_top_at": "zone-boundary point k = (0.5, 0, 0)", "conduction_bottom_at": "near k = (0.33, 0, 0.25)", "valence_spin_splitting_meV": 0, "valence_spin_splitting_coefficient_α_eV_Å": 0, "conduction_spin_splitting_meV": 0, "conduction_spin_splitting_coefficient_α_eV_Å": 0}, "ground_state": {"method": "r²SCAN", "program": "dft", "energy_above_hull_meV_per_atom": 0, "magnetic_order": "none"}, "notes_on_the_results": {"notes": ["Without the coupling, neither edge is a threefold level that lies clear of the other bands, so no split-off energy is given.", "The remaining notes are on the crystal's structure and ground state.", "The ground state's band edges weren't searched for again with spin–orbit coupling, so its gap with that may be too wide."]}, "run_times": {"this_property": ["r²SCAN+SOC single point with band energies (56 atoms, 12 k-points, with a search for the band edges over many further k-points): 57 s on 16 vCPUs (AMD EPYC)."]}}